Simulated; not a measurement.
{"formula": "Cs3Ce2AcTe6", "space_group": "C2/m", "property": "band gap", "method": {"name": "HSE06, without phonons or spin–orbit coupling", "program": "dft", "known_error": "We have no test on such magnets, and in our tests on 44 magnetic insulators of 3d metals HSE06 missed the measured gap by 0.7 eV on average."}, "notes": ["Spin–orbit coupling, which is left out, splits a partly filled f shell, and may change this gap markedly.", "Coordinates of k are in the reciprocal axes of the conventional cell.", "The remaining notes are on the crystal's structure and ground state.", "r²SCAN leaves the 4f electron of trivalent Ce at the Fermi level, which can make an insulator a metal. A partly filled 4f shell has several states in r²SCAN, and a calculation can end in one that is up to 0.1 eV per atom above the lowest.", "r²SCAN+rVV10 can choose the wrong magnetic order, or give one to a crystal that really has none."], "values": {"band_gap_eV": 2.33, "gap_type": "indirect", "valence_top_at": "Γ", "conduction_bottom_at": "zone-boundary point k = (0, 1, 0)", "least_direct_gap_eV": 2.66, "least_direct_gap_at": "zone-boundary point k = (0, 1, 0)", "band_gap_with_spin_orbit_eV": null}, "structure": {"cell": {"a": 8.226, "b": 14.247, "c": 9.275, "beta": 107.21}, "sites": [["Cs", "2a", 0, 0, 0], ["Cs", "4g", 0, 0.3361, 0], ["Ce", "4h", 0, 0.167, 0.5], ["Ac", "2d", 0, 0.5, 0.5], ["Te", "4i", 0.2231, 0, 0.6985], ["Te", "8j", 0.2382, 0.3285, 0.6998]], "relaxed_in": "r²SCAN+rVV10", "starting_structure": "a calculated one from the Alexandria database"}, "ground_state": {"method": "r²SCAN+rVV10", "program": "dft", "energy_above_hull_meV_per_atom": 2, "band_gap_eV": 1.08, "band_gap_with_spin_orbit_eV": 1.01, "magnetic_order": "antiferromagnetic"}, "notes_on_the_results": {"notes": ["HSE06 with spin–orbit coupling isn't set up here for magnets. The change that the coupling makes in r²SCAN+rVV10 would leave a gap of 2.26 eV, but what it does to this partly filled shell there needn't hold in HSE06."]}, "run_times": {"this_property": ["HSE06 single point with band energies (12 atoms, 12 k-points, bands at 5 k-points, spin-polarised): 7.8 min on 32 vCPUs (Intel Xeon)."]}}